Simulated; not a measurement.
{"formula": "La5RuTe4", "space_group": "I4/m", "property": "Mössbauer parameters", "of": {"nucleus": "99Ru"}, "method": {"name": "r²SCAN+rVV10", "program": "dft", "known_error": "In our tests its isomer shifts missed 11 measured ones by 0.06 mm/s on average, of a range of 1.9."}, "notes": ["The parameters are for atoms at rest. Velocities are for the γ ray of 89.4 keV. The coupling is eQVzz, for the excited level's tabulated quadrupole moment Q of +231 mb (Stone, IAEA, INDC(NDS)-0833, 2021).", "The isomer shift is against Ru metal, from the density at the nucleus by a straight line that is fitted to the measured shifts of 11 sites. Four of those are complex ions, which we calculated in salts of our own choice. We haven't compared this nucleus's calculated couplings with measured ones.", "Spin–orbit coupling is left out, which can move the gradients at and beside Te. In our tests it moved some heavy elements' by next to nothing, and Bi's in Bi₂Se₃ by over half."], "values": {"sites": {"Ru": {"isomer_shift_mm_per_s": 0.49, "quadrupole_coupling_mm_per_s": -2.47, "Vzz_1e21_V_per_m2": -31.9, "asymmetry": 0, "Vzz_axis": "along c"}}}, "structure": {"cell": {"a": 10.043, "c": 6.532}, "sites": [["La", "2a", 0, 0, 0], ["La", "8h", 0.2419, 0.4099, 0], ["Ru", "2b", 0, 0, 0.5], ["Te", "8h", 0.088, 0.6923, 0]], "relaxed_in": "r²SCAN+rVV10", "starting_structure": "a calculated one from the Alexandria database"}, "ground_state": {"method": "r²SCAN+rVV10", "program": "dft", "energy_above_hull_meV_per_atom": 15, "magnetic_order": "none"}, "notes_on_the_results": {"notes": ["By Löwdin's projections, Ru's d orbitals hold 7.47 electrons, and dxy + dx²−y² − (dxz + dyz)/2 − dz² is −0.07, with z along the axis of Vzz. These counts move charge from anions to cations, so they compare only between sites with like neighbours, and to about 0.03 electron. A positive imbalance makes Vzz more positive, but uneven p orbitals, which aren't counted, often outweigh it."]}, "run_times": {"this_property": ["r²SCAN+rVV10 single point with electric field gradients, 2 runs (10 atoms): 23 s (640 k-points) and 32 s (1,215 k-points) on 16 vCPUs (AMD EPYC).", "r²SCAN+rVV10 single point (10 atoms, 320 k-points): 19 s on 16 vCPUs (AMD EPYC).", "Together these used 20 vCPU-minutes."]}}